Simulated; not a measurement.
{"formula": "MgS", "space_group": "F-43m", "property": "the band gap in LAK, TASK, mTASK or HLE17, semilocal stand-ins for a hybrid", "method": {"name": "a meta-GGA made for gaps, starting from the crystal as relaxed in r²SCAN", "program": "VASP 6.6.1", "settings": {"functional": "LAK"}, "run_in": "LAK", "in_general": "Each meta-GGA is self-consistent on the ground state's structure and magnetic order, without spin–orbit coupling. Against measured gaps, our mean signed errors for s–p semiconductors and for insulators over 4.5 eV were: TASK +0.1 and −0.5 eV, mTASK +0.4 and +0.5, LAK −0.2 and −2.4, HLE17 −0.3 and −1.7, and r²SCAN −0.6 and −2.5. All were low for oxides with empty d shells, and TASK averaged −0.7 in oxides and fluorides. VASP gives the levels, and our own scripts find the band edges. Any check in GPAW calls Libxc through a wrapper of our own for LAK and HLE17, and makes some of its PAW files afresh."}, "structure": {"cell": {"a": 5.663}, "sites": [["Mg", "4a", 0, 0, 0], ["S", "4c", 0.25, 0.25, 0.25]], "relaxed_in": "r²SCAN", "starting_structure": "a calculated one from the Open Quantum Materials Database"}, "values": {"band_gap_in_LAK_in_eV": 4.6, "excess_of_the_least_direct_gap_over_the_band_gap_in_LAK_in_eV": 0}, "notes_on_the_results": {"notes": ["Band gap in LAK, by VASP, on the structure that r²SCAN gave: 4.60 eV, direct, at Γ.", "Band gap in r²SCAN itself, by our DFT code in the ground state: 4.14 eV, direct, at Γ."]}, "run_times": {"this_calculation": ["VASP, LAK ground state and band-edge search (2 atoms, 6×6×6 k-mesh): 49 s on 16 vCPUs (AMD EPYC)."]}}